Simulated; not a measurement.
{"title": "Solution and diffusion of C in amorphous Al₆₀Ti₄₀", "host": "amorphous Al₆₀Ti₄₀", "guest": "C", "method": "Plane-wave PAW DFT in VASP 6.6.1, as means over periodic cells of 100 to 120 atoms that learned potentials quenched. The learned potential PET-MAD-S 1.6 mapped the guest's sites and hops. r²SCAN chose among them, and relaxed the lowest site and the highest saddle. PBEsol and RPBE are single points on those structures, scaled to their own volumes of the host, and may themselves prefer others. The searches, relaxations and vibrations used 400 eV, the k-point (¼, ¼, ¼), Gaussian smearing of 0.15 eV and, for most elements, cheaper PAW files. The final single points used 500 eV, a shifted 2×2×2 mesh and smearing of 0.1 eV, extrapolated to none, with the files C_GW_new, Al, Ti_sv. Atoms were moved without spin. r²SCAN's final run was repeated from starting moments for the glass alone, and for another structure if that or a rough test of its own gained over 0.01 eV. The lower counts, and the other methods have no spin. r²SCAN favours moments, so a few μB in a cell needn't mean that the real glass is magnetic. The potential's own forces on the glass alone were subtracted from it, and we added weak springs against the glass's rearrangements, which it puts too low. Sites and tops were ranked by DFT's single points, less the potential's estimate of their further relaxation, and it also chose the steps of DFT's relaxations. The highest saddle was converged on DFT's forces, has a negative curvature along its mode, and was relaxed to both sides. The energies of the other sites and tops are r²SCAN's single points at structures that the potential relaxed, and so are too high, and can lie over the converged saddle. The chain's neighbours and jumps are all the potential's, and its sample of places is spread evenly over the potential's ranking.", "lab_check": "This sort of case hasn't been checked against measurements. For H in metallic glasses, the same calculation mostly gave barriers that were too high, by 30 to 80%, and too low a D.", "known_errors": "Six cells with H, O or F were repeated in r²SCAN in four ways: on a 3×3×3 mesh, at 600 eV with more exact PAW files, relaxed on the final settings, and in a second program (our DFT code). The activation energy of diffusion moved by at most 0.08 eV or 6%, and the solution energy by at most 0.03 eV or 14% for H, and 0.11 eV or 3% for O and F. The search can err by more. A harder map, from another seed, changed neither energy in three cells with H. In six with O or F it left the solution energy alone, and changed the activation energy by −7 to +3%, or once by −13% through a fall of the glass's own. In three with Cl it moved the solution energy by −0.9 to +0.2 eV (up to 70%), and the activation energy by −8 to +39%. Relaxing four more sites in DFT gave a lower total energy in 2 of 12 cells with O or F, by 8 and 24% of the activation energy, perhaps through falls of the glass's own. No other guest had these tests. They came before a further search, with the guest in each host atom's place, which a cell names if it had it. Between the cells of one glass, the activation energy of diffusion has a standard deviation of about 15%. The solution energy's is 0.06 eV for H in alloys and 0.2 eV in nitrides and carbides (of a typical 0.4 eV), 0.2 to 0.3 eV for N, O and F (about 10%), 0.3 to 0.4 eV for B, C and Cl (35 to 50%), and 0.2, 0.45 and 0.7 eV for He, S and Ar (about 20%). Br's is 0.7 eV, as large as its typical value. A smaller difference between two hosts may be chance.", "the_host": {"cells": "3 periodic cells with no surface, chosen from four or five for a low energy and no strong Bragg peak, though so small a cell can be partly ordered or demixed. Learned potentials quenched them from the melt (PET-MAD-S 1.6 at about 60 and 700 K/ps). The learned PET-MAD-S 1.6 annealed each briefly and kept whichever of 630 or more local disturbances, swaps of unlike atoms among them, lowered it, and r²SCAN relaxed it to about zero stress, in our DFT code, which also gave its density and modulus. Such a glass can still settle further, and a deposited film can be more porous, less pure or crystalline.", "atoms_in_a_cell": {"Al": 60, "Ti": 40}, "density_g_cm3": 3.57, "rough_bulk_modulus_GPa": 110.0}, "definitions": "The guest is one added, neutral atom in a cell of fixed size. No atom is taken out, so a slow reaction with the film could end lower. Its solution energy is that of the lowest site found, over the glass and one atom's share of diamond, in the same method. The activation energy of permeation is that of the highest saddle on the lowest chain of hops found that repeats without end, in whichever direction is easiest, from the same zero, and can be negative. That of diffusion is the difference of the two. Both are for a dilute guest that has found the lowest site, with no pores, surfaces or other guests, and none of the three includes vibrations. A chain restores the glass once in each period, so any easier way that leaves it changed, as by trading places with its atoms, is missed. Sites at which the potential shows that the glass has had a fall of its own aren't used. Where DFT still finds that the glass's moves at the site or the saddle lower it without the guest, that energy counts from the lower glass. The guest's own damage can hide such a fall, and none is taken out of the total energies of the chain and the other places. Vibrations are the guest's own, harmonic, with the host held, and at the saddle the two highest count. All three can be real there, since the unstable mode also moves the host. A zero-point term is to be added to its energy. D can be off by several orders of magnitude, and by most when cold. It's the chain's mean squared jump times the quantum harmonic rate from the lowest site over the highest saddle, with no tunnelling, no other sites filled and no other saddles. Its mean over the cells is geometric. A partial volume comes from the rise in pressure and the host's rough bulk modulus, and so does the estimated change at a relaxed volume, which isn't included in any value. Neighbours are at most 15% farther than the nearest atom, or 28% once each distance is divided by the sum of the two covalent radii. atoms_near gives the x, y and z from the guest, in Å, of the atoms within 3.4 Å. Charges are Bader's.", "means_over_the_cells": {"solution_energy_eV": {"r²SCAN": -1.18, "PBEsol": -1.12, "RPBE": -1.05}, "activation_energy_of_permeation_eV": {"r²SCAN": 0.84, "PBEsol": 0.92, "RPBE": 0.82}, "activation_energy_of_diffusion_eV": {"r²SCAN": 2.02, "PBEsol": 2.04, "RPBE": 1.86}, "zero-point_terms_eV": {"r²SCAN": {"activation_energy_of_diffusion": -0.03}}, "log10_of_D_in_m²_per_s": {"25 °C": {"r²SCAN": -40.4, "PBEsol": -40.9, "RPBE": -37.8, "spread": 3.0}, "100 °C": {"r²SCAN": -33.6, "PBEsol": -34.0, "RPBE": -31.5, "spread": 2.4}, "400 °C": {"r²SCAN": -21.5, "PBEsol": -21.7, "RPBE": -20.4, "spread": 1.3}}}, "methods_agree_on_the_sign_of": {"solution_energy": true, "activation_energy_of_permeation": true}, "methods'_spread_as_a_%_of_the_activation_energy_of_diffusion": 9, "by_cell": {"cell 1": {"search": "On the potential, 220 starts, 100 shakes of the lower sites and 286 rough paths gave sites at 161 places over 1 Å apart, and 66 saddles. No saddles were found to join 2 of the paths that were refined, which count by their highest points. In its further search for the lowest site, 500 starts had the guest in a host atom's place, and that atom in a hole beside it.", "solution_energy_eV": {"r²SCAN": -1.21, "PBEsol": -1.11, "RPBE": -1.05}, "activation_energy_of_permeation_eV": {"r²SCAN": 0.84, "PBEsol": 0.93, "RPBE": 0.78}, "activation_energy_of_diffusion_eV": {"r²SCAN": 2.06, "PBEsol": 2.04, "RPBE": 1.83}, "r²SCAN": {"lowest_site": {"neighbours_Å": "Ti 2.03, Ti 2.04, Al 2.07, Ti 2.12, Ti 2.18, Ti 2.18", "charge_e": -2.34, "cell's_moment_μB": {"with_the_guest": 7.34, "glass_alone": 6.21}, "wavenumbers_per_cm": "469, 532, 661", "partial_volume_Å³": 5.1, "estimated_change_at_a_relaxed_volume_eV": -0.01, "host's_largest_move_Å": "Ti 0.32", "without_the_guest": "the glass relaxes back", "atoms_near": "Ti 1.99 0.18 0.39; Ti -1.92 -0.21 -0.64; Al -0.44 1.89 0.74; Ti 0.53 -1.88 -0.83; Ti 0.35 1.15 -1.82; Ti -0.93 -0.68 1.85; Al 1.37 0.63 2.99; Al 1.29 -2.07 2.30; Al -1.81 -2.82 0.42"}, "highest_saddle": {"neighbours_Å": "Al 1.94, Ti 2.01, Ti 2.01, Ti 2.07, Al 2.13", "charge_e": -2.37, "cell's_moment_μB": {"with_the_guest": 6.34, "glass_alone": 6.21}, "wavenumbers_per_cm": "342, 490, 679", "partial_volume_Å³": 10.0, "estimated_change_at_a_relaxed_volume_eV": -0.03, "host's_largest_move_Å": "Al 0.47", "without_the_guest": "the glass relaxes back", "atoms_near": "Al 1.85 0.59 0.00; Ti -0.61 -1.70 -0.88; Ti -1.82 0.35 0.77; Ti -0.28 1.33 -1.56; Al 0.49 -1.08 1.77; Al 0.46 1.48 2.28; Ti 1.58 -0.96 -2.31; Al -2.70 -0.19 -1.74; Al 2.74 -1.83 0.71"}, "total_energies_over_the_lowest_site's_on_the_searches'_settings_eV": {"an_even_sample_of_the_places": [["2 Al, 4 Ti", 0.68], ["3 Al, 3 Ti", 0.9], ["3 Al, 3 Ti", 1.17], ["3 Al, 3 Ti", 1.24], ["3 Al, 3 Ti", 1.69], ["4 Al, 2 Ti", 1.67], ["3 Al, 2 Ti", 1.8], ["2 Al, 4 Ti", 2.11], ["4 Al, 2 Ti", 2.35], ["2 Al, 3 Ti", 2.91]], "one_period_of_the_chain": [{"from": "3 Al, 3 Ti", "site_eV": 2.0, "jump_Å": 1.4, "through": "2 Al, 3 Ti", "converged_saddle_eV": 2.12}, {"from": "2 Al, 4 Ti", "site_eV": 1.52, "jump_Å": 1.3, "through": "1 Al, 4 Ti", "top_eV": 1.73}, {"from": "1 Al, 4 Ti", "site_eV": 1.09, "jump_Å": 1.9, "through": "2 Al, 4 Ti", "top_eV": 1.93}, {"from": "2 Al, 5 Ti", "site_eV": 1.56, "jump_Å": 0.5, "through": "2 Al, 4 Ti", "top_eV": 1.49}, {"from": "2 Al, 4 Ti", "site_eV": 1.16, "jump_Å": 2.1, "through": "3 Al, 3 Ti", "top_eV": 1.72}, {"from": "3 Al, 3 Ti", "site_eV": 0.71, "jump_Å": 1.5, "through": "1 Al, 3 Ti", "top_eV": 1.46}, {"from": "2 Al, 4 Ti", "site_eV": 1.19, "jump_Å": 1.0, "through": "2 Al, 3 Ti", "top_eV": 1.43}, {"from": "3 Al, 3 Ti", "site_eV": 1.1, "jump_Å": 2.0, "through": "2 Al, 3 Ti", "top_eV": 1.93}, {"from": "3 Al, 3 Ti", "site_eV": 0.66, "jump_Å": 1.7, "through": "2 Al, 3 Ti", "top_eV": 1.49}, {"from": "2 Al, 5 Ti", "site_eV": 0.8, "jump_Å": 0.9, "through": "3 Al, 4 Ti", "top_eV": 1.12}, {"from": "4 Al, 4 Ti", "site_eV": 0.95, "jump_Å": 0.3, "through": "4 Al, 3 Ti", "top_eV": 0.93}, {"from": "4 Al, 3 Ti", "site_eV": 0.94, "jump_Å": 2.4, "through": "3 Al, 2 Ti", "top_eV": 2.16}, {"from": "3 Al, 3 Ti", "site_eV": 1.65, "jump_Å": 2.3, "through": "3 Al, 2 Ti", "top_eV": 1.93}, {"from": "2 Al, 4 Ti", "site_eV": 0.91, "jump_Å": 1.0, "through": "2 Al, 3 Ti", "top_eV": 1.63}, {"from": "3 Al, 3 Ti", "site_eV": 1.53, "jump_Å": 1.4, "through": "3 Al, 3 Ti", "top_eV": 1.55}, {"from": "3 Al, 3 Ti", "site_eV": 1.11, "jump_Å": 1.5, "through": "2 Al, 3 Ti", "top_eV": 2.11}]}}}, "cell 2": {"search": "On the potential, 220 starts, 100 shakes of the lower sites and 354 rough paths gave sites at 151 places over 1 Å apart, and 53 saddles. No saddles were found to join 3 of the paths that were refined, which count by their highest points. In its further search for the lowest site, 500 starts had the guest in a host atom's place, and that atom in a hole beside it.", "solution_energy_eV": {"r²SCAN": -1.33, "PBEsol": -1.23, "RPBE": -1.13}, "activation_energy_of_permeation_eV": {"r²SCAN": 0.88, "PBEsol": 0.95, "RPBE": 0.86}, "activation_energy_of_diffusion_eV": {"r²SCAN": 2.21, "PBEsol": 2.18, "RPBE": 1.99}, "r²SCAN": {"lowest_site": {"neighbours_Å": "Al 2.04, Ti 2.06, Ti 2.06, Al 2.08, Ti 2.19, Ti 2.23", "charge_e": -2.55, "cell's_moment_μB": {"with_the_guest": 4.08, "glass_alone": 5.43}, "wavenumbers_per_cm": "489, 566, 611", "partial_volume_Å³": 3.1, "estimated_change_at_a_relaxed_volume_eV": 0.0, "host's_largest_move_Å": "Al 0.23", "without_the_guest": "the glass relaxes back", "atoms_near": "Al 0.52 1.71 0.98; Ti -1.06 -0.60 1.66; Ti 1.30 0.52 -1.51; Al 1.54 -1.24 0.64; Ti -0.66 -1.94 -0.76; Ti -1.65 0.91 -1.19; Al -3.25 -0.79 0.10"}, "highest_saddle": {"neighbours_Å": "Ti 1.97, Ti 1.97, Ti 2.00, Al 2.07", "cell's_moment_μB": {"with_the_guest": 3.18, "glass_alone": 5.43}, "wavenumbers_per_cm": "144, 565, 625", "partial_volume_Å³": 7.8, "estimated_change_at_a_relaxed_volume_eV": -0.01, "host's_largest_move_Å": "Ti 0.35", "without_the_guest": "the glass relaxes back", "atoms_near": "Ti -1.69 -0.87 0.51; Ti 1.10 -0.92 -1.35; Ti 0.53 1.91 -0.25; Al 0.56 0.24 1.98; Al -1.14 0.52 -1.97; Al 0.38 -2.70 0.61; Ti 3.01 -0.65 0.75"}, "total_energies_over_the_lowest_site's_on_the_searches'_settings_eV": {"an_even_sample_of_the_places": [["2 Al, 4 Ti", 0.56], ["1 Al, 4 Ti", 1.24], ["1 Al, 5 Ti", 1.46], ["3 Al, 2 Ti", 1.44], ["4 Al, 2 Ti", 1.53], ["3 Al, 2 Ti", 1.81], ["4 Al, 2 Ti", 1.78], ["4 Al, 2 Ti", 1.87], ["3 Al, 2 Ti", 2.14], ["4 Al, 2 Ti", 2.56]], "one_period_of_the_chain": [{"from": "2 Al, 4 Ti", "site_eV": 1.02, "jump_Å": 1.7, "through": "1 Al, 3 Ti", "converged_saddle_eV": 2.13}, {"from": "2 Al, 4 Ti", "site_eV": 0.88, "jump_Å": 1.6, "through": "1 Al, 4 Ti", "top_eV": 1.62}, {"from": "3 Al, 3 Ti", "site_eV": 1.17, "jump_Å": 0.8, "through": "2 Al, 3 Ti", "top_eV": 1.57}, {"from": "2 Al, 4 Ti", "site_eV": 1.45, "jump_Å": 1.5, "through": "2 Al, 3 Ti", "top_eV": 1.92}, {"from": "2 Al, 3 Ti", "site_eV": 1.93, "jump_Å": 1.2, "through": "1 Al, 3 Ti", "top_eV": 2.13}, {"from": "3 Al, 3 Ti", "site_eV": 1.6, "jump_Å": 1.3, "through": "2 Al, 4 Ti", "top_eV": 1.71}, {"from": "2 Al, 4 Ti", "site_eV": 1.36, "jump_Å": 1.9, "through": "2 Al, 3 Ti", "top_eV": 1.94}, {"from": "3 Al, 3 Ti", "site_eV": 1.44, "jump_Å": 2.2, "through": "3 Al, 3 Ti", "top_eV": 1.85}, {"from": "1 Al, 5 Ti", "site_eV": 0.69, "jump_Å": 1.8, "through": "1 Al, 4 Ti", "top_eV": 1.24}, {"from": "2 Al, 4 Ti", "site_eV": 0.63, "jump_Å": 1.5, "through": "3 Al, 2 Ti", "top_eV": 2.15}, {"from": "3 Al, 2 Ti", "site_eV": 2.14, "jump_Å": 1.5, "saddle": "none on the potential"}, {"from": "2 Al, 4 Ti", "site_eV": 0.6, "jump_Å": 1.5, "through": "2 Al, 4 Ti", "top_eV": 1.12}, {"from": "2 Al, 4 Ti", "site_eV": 0.76, "jump_Å": 2.4, "through": "2 Al, 3 Ti", "top_eV": 1.57}, {"from": "2 Al, 4 Ti", "site_eV": 0.04, "jump_Å": 1.4, "through": "1 Al, 4 Ti", "top_eV": 1.08}]}}}, "cell 3": {"search": "On the potential, 220 starts, 100 shakes of the lower sites and 230 rough paths gave sites at 147 places over 1 Å apart, and 51 saddles. No saddles were found to join 1 of the paths that were refined, which count by their highest points. In its further search for the lowest site, 500 starts had the guest in a host atom's place, and that atom in a hole beside it.", "solution_energy_eV": {"r²SCAN": -1.0, "PBEsol": -1.01, "RPBE": -0.96}, "activation_energy_of_permeation_eV": {"r²SCAN": 0.78, "PBEsol": 0.9, "RPBE": 0.8}, "activation_energy_of_diffusion_eV": {"r²SCAN": 1.78, "PBEsol": 1.91, "RPBE": 1.76}, "r²SCAN": {"lowest_site": {"neighbours_Å": "Ti 2.00, Ti 2.03, Al 2.14, Ti 2.15, Ti 2.18, Ti 2.25", "cell's_moment_μB": {"with_the_guest": 3.25, "glass_alone": 5.04}, "wavenumbers_per_cm": "435, 486, 680", "partial_volume_Å³": 5.0, "estimated_change_at_a_relaxed_volume_eV": -0.01, "host's_largest_move_Å": "Ti 0.33", "without_the_guest": "the glass relaxes back", "atoms_near": "Ti 0.64 -1.04 -1.58; Ti -0.70 1.28 1.42; Al 1.26 -0.77 1.56; Ti 1.73 1.23 -0.35; Ti -1.21 -1.73 0.51; Ti -1.44 1.02 -1.39; Al -3.23 0.31 0.80"}, "highest_saddle": {"neighbours_Å": "Al 1.99, Ti 2.01, Ti 2.02, Al 2.03", "charge_e": -2.4, "cell's_moment_μB": {"with_the_guest": 5.16, "glass_alone": 5.04}, "wavenumbers_per_cm": "142, 557, 642", "partial_volume_Å³": 7.2, "estimated_change_at_a_relaxed_volume_eV": -0.01, "host's_largest_move_Å": "Al 0.29", "without_the_guest": "the glass relaxes back", "atoms_near": "Al -0.05 1.65 -1.12; Ti -1.85 -0.76 0.14; Ti 1.99 -0.31 0.18; Al -0.17 0.09 2.02; Al 0.06 -1.71 -1.59; Ti -1.85 2.15 1.08; Ti 0.96 2.62 1.42; Al 1.40 0.45 -2.98; Al 1.15 -2.23 2.29"}, "total_energies_over_the_lowest_site's_on_the_searches'_settings_eV": {"an_even_sample_of_the_places": [["1 Al, 5 Ti", 0.37], ["3 Al, 3 Ti", 0.75], ["1 Al, 5 Ti", 0.78], ["2 Al, 4 Ti", 1.24], ["3 Al, 3 Ti", 1.54], ["2 Al, 4 Ti", 1.55], ["4 Al, 2 Ti", 1.63], ["4 Al, 3 Ti", 1.82], ["5 Al, 1 Ti", 1.87], ["3 Al, 2 Ti", 2.24]], "one_period_of_the_chain": [{"from": "3 Al, 2 Ti", "site_eV": 1.72, "jump_Å": 1.5, "through": "2 Al, 2 Ti", "converged_saddle_eV": 1.8}, {"from": "2 Al, 4 Ti", "site_eV": 0.47, "jump_Å": 1.7, "through": "1 Al, 3 Ti", "top_eV": 1.86}, {"from": "1 Al, 5 Ti", "site_eV": 1.24, "jump_Å": 0.9, "through": "1 Al, 4 Ti", "top_eV": 1.41}, {"from": "2 Al, 4 Ti", "site_eV": 1.13, "jump_Å": 1.5, "through": "2 Al, 3 Ti", "top_eV": 1.29}, {"from": "3 Al, 3 Ti", "site_eV": 0.81, "jump_Å": 2.5, "through": "2 Al, 2 Ti", "top_eV": 1.59}, {"from": "2 Al, 4 Ti", "site_eV": 0.24, "jump_Å": 2.4, "through": "2 Al, 3 Ti", "top_eV": 1.56}, {"from": "2 Al, 4 Ti", "site_eV": 0.42, "jump_Å": 1.3, "through": "4 Ti", "top_eV": 0.76}, {"from": "1 Al, 5 Ti", "site_eV": 0.06, "jump_Å": 1.6, "through": "4 Ti", "top_eV": 1.08}, {"from": "2 Al, 4 Ti", "site_eV": 0.2, "jump_Å": 1.0, "saddle": "none on the potential"}, {"from": "1 Al, 4 Ti", "site_eV": 1.01, "jump_Å": 2.1, "through": "2 Al, 3 Ti", "top_eV": 1.71}, {"from": "3 Al, 3 Ti", "site_eV": 0.75, "jump_Å": 1.6, "through": "1 Al, 3 Ti", "top_eV": 1.65}, {"from": "2 Al, 4 Ti", "site_eV": 1.24, "jump_Å": 2.6, "through": "2 Al, 3 Ti", "rough_path's_top_eV": 1.49}, {"from": "2 Al, 4 Ti", "site_eV": 0.21, "jump_Å": 1.7, "saddle": "none on the potential"}]}}}}, "run_times": ["r²SCAN relaxation of the glass alone, in VASP, 3 runs (100 atoms): 393 to 714 s each on 16 vCPUs (AMD EPYC, Intel Xeon).", "a map of the guest's sites and hops on the learned potential PET-MAD-S 1.6, 3 runs (101 atoms): 2,055 to 3,013 s each on 32 vCPUs (AMD EPYC).", "r²SCAN single points, relaxations and vibrations at the guest's sites, in VASP, 5 runs (101 atoms): 1,248 to 3,325 s each on 32 vCPUs (AMD EPYC).", "final r²SCAN single point without spin, in VASP, 9 runs (100 to 101 atoms): 831 to 1,667 s each on 32 vCPUs (AMD EPYC, Intel Xeon).", "final r²SCAN single point with spin, in VASP, 9 runs (100 to 101 atoms): 2,159 to 6,757 s each on 32 vCPUs (AMD EPYC, Intel Xeon).", "r²SCAN single points with and without spin, in VASP, 6 runs (101 atoms): 609 to 1,163 s each on 16 vCPUs (AMD EPYC, Intel Xeon).", "final PBEsol single point without spin, in VASP, 9 runs (100 to 101 atoms): 267 to 589 s each on 32 vCPUs (AMD EPYC, Intel Xeon).", "final RPBE single point without spin, in VASP, 9 runs (100 to 101 atoms): 350 to 984 s each on 32 vCPUs (AMD EPYC, Intel Xeon).", "r²SCAN relaxation of the glass with its guest taken out, in VASP, 6 runs (100 atoms): 537 to 1,848 s each on 16 vCPUs (AMD EPYC, Intel Xeon).", "r²SCAN single points, saddles and vibrations along the guest's chains of hops, in VASP, 3 runs (101 atoms): 3,743 to 10,255 s each on 32 vCPUs (AMD EPYC, Intel Xeon).", "the guest in the host's atoms' places, on the learned potential PET-MAD-S 1.6, 3 runs (101 atoms): 750 to 1,003 s each on 32 vCPUs (AMD EPYC, Intel Xeon).", "r²SCAN single points of the guest's gas or crystal, in VASP (2 atoms): 66 s on 16 vCPUs (AMD EPYC).", "PBEsol single points of the guest's gas or crystal, in VASP (2 atoms): 42 s on 16 vCPUs (AMD EPYC).", "RPBE single points of the guest's gas or crystal, in VASP (2 atoms): 51 s on 16 vCPUs (AMD EPYC)."]}